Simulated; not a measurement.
{"formula": "Ba3Bi4", "space_group": "Cmcm", "property": "optical response and colour of a metal", "method": {"name": "r²SCAN+rVV10", "program": "dft", "known_error": "In our tests on 21 metals, its reflectance near 633 nm missed the measured one by 4 percentage points in the median, but by 19 to 28 in copper, TiN and AuAl₂, and in an earlier test by 38 in VN."}, "notes": ["The spectrum is that of independent particles, without local fields or spin–orbit coupling. The free electrons' damping isn't calculated, but taken as 0.1 eV. The transitions between bands are smeared by 0.1 eV, and their lifetimes, which would smooth peaks and dips, are left out.", "A reflectance is a flat surface's at normal incidence, and the colour is that of its mirror reflection in daylight. They and ε are means over polarisations. The film is free-standing and has that mean ε, and the sunlight is AM1.5G. The sphere is far smaller than the wavelength, and a value for a range is a mean over photon energy. The dip is the lowest clear local minimum from 390 to 750 nm, and its place is only rough."], "caution": "Some of these results are doubtful; see the notes after them.", "structure": {"cell": {"a": 4.95, "b": 12.77, "c": 17.391}, "sites": [["Ba", "4c", 0, 0.049, 0.25], ["Ba", "8f", 0, 0.3241, 0.0965], ["Bi", "4a", 0, 0, 0], ["Bi", "4c", 0, 0.7713, 0.25], ["Bi", "8f", 0, 0.3869, 0.6066]], "relaxed_in": "r²SCAN+rVV10", "starting_structure": "a calculated one from the Alexandria database"}, "values": {"unscreened_plasma_energy_of_free_electrons_eV": null, "polarisation_of_plasmon_and_onset": "none, as they are those of the mean ε", "lowest_plasmon_eV": null, "interband_onset_eV": null, "reflectance_percent": {"450 nm": 47, "550 nm": 45, "633 nm": 48, "650 nm": 47}, "permittivity_at_633_nm": {"ε1": 2.6, "ε2": 17}, "dip_in_reflectance": {"wavelength_nm": 520, "reflectance_percent": 44}, "interband_ε2": {"0.5 eV": 31, "0.75 eV": 11, "1 eV": 12, "1.25 eV": 19, "1.5 eV": 24, "2 eV": 17, "3 eV": 11, "5 eV": 6.3}, "colour_CIELAB": {"L*": 74, "a*": 3, "b*": -1, "C*": 3}, "sunlight_absorbed_by_an_opaque_piece_percent": 52, "daylight_through_a_10_nm_film_percent": 32, "width_of_hyperbolic_range_eV": 0.0, "absorption_of_a_small_sphere_in_water_um2_per_um3": {"400 to 700 nm": 17, "700 to 1350 nm": 4.9}, "mean_interband_ε2_from_800_to_2500_nm": 17}, "ground_state": {"method": "r²SCAN+rVV10", "program": "dft", "energy_above_hull_meV_per_atom": 14, "magnetic_order": "none"}, "notes_on_the_results": {"notes": ["In this method it is a semimetal, whose few free carriers depend on how the Fermi level is smeared. Their plasma energy comes out about 1.2 eV (1.4 along a, 0.7 along b and 1.4 along c), which is too rough to count as a value, and the plasmon gets none either.", "Up to 8 eV, the mean ε₂ of the transitions between bands has a local peak of 25 at 1.5 eV. It is already over 1 at 0.3 eV, the lowest energy that is looked at, so no onset is given.", "At 633 nm, by axis, ε is 6.9 + 8.7i along a, 4.0 + 19i along b and −3.2 + 24i along c. Depending on the polarisation, it reflects 34% along a, 50% along b and 59% along c, a contrast of 26 points by the unrounded values.", "The absorption of a small sphere of it in water has no strong, clear peak between 0.5 and 5 eV, but rises to 77 μm² per μm³ by 5 eV. The sphere's plasmon needs ε₁ near −3.5 and a small ε₂.", "From 1.84 eV to 4.18 eV, ε₁ is negative for one polarisation and positive for another, and that is the widest of several such stretches. But to count as hyperbolic it has to be larger in size than ε₂ in both, and no such range is 0.05 eV wide. Within that stretch it comes nearest at 2.63 eV, where ε is 10 + 17i along a, 0.06 + 12i along b and −6.4 + 11i along c.", "The remaining notes are on the crystal's structure and ground state.", "Spin–orbit coupling takes the ground state's density of states at the Fermi level from 0.22 to 0.28 per eV per atom."]}, "run_times": {"this_property": ["r²SCAN+rVV10 single point with independent-particle optics (14 atoms, 120 k-points, 60-point k-mesh for the optics, 265 bands, k·p interpolation between the k-points): 67 s on 16 vCPUs (AMD EPYC)."]}}